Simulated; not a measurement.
{"formula": "Ti6Mn5Ru", "space_group": "Immm", "property": "Mössbauer parameters", "of": {"nucleus": "99Ru"}, "method": {"name": "r²SCAN", "program": "dft", "known_error": "In our tests its isomer shifts missed 11 measured ones by 0.06 mm/s on average, of a range of 1.9."}, "notes": ["The parameters are for atoms at rest. Velocities are for the γ ray of 89.4 keV. The coupling is eQVzz, for the excited level's tabulated quadrupole moment Q of +231 mb (Stone, IAEA, INDC(NDS)-0833, 2021).", "The hyperfine field rests on the calculated magnetic order, leaves out its orbital and dipolar parts, which can be as large, and isn't given as a value. In our tests on two oxides, with parallel spins, it was 0.9 and 2.9 times the measured one.", "The isomer shift is against Ru metal, from the density at the nucleus by a straight line that is fitted to the measured shifts of 11 sites. Four of those are complex ions, which we calculated in salts of our own choice. We haven't compared this nucleus's calculated couplings with measured ones.", "The gradients are those of the magnetic state, whose order, uneven filling of the orbitals or slight distortion can give a site a gradient or an asymmetry that the structure's symmetry forbids.", "Where the asymmetry is near 1, the signs and Vzz's axis say little.", "The remaining notes are on the crystal's structure and ground state.", "r²SCAN can give a metal moments that are too large, or that the real one lacks, and can choose the wrong order."], "values": {"sites": {"Ru": {"isomer_shift_mm_per_s": 0.14, "quadrupole_coupling_mm_per_s": 0.07, "Vzz_1e21_V_per_m2": 0.94, "asymmetry": 0.98, "contact_hyperfine_field_T": null}}}, "structure": {"cell": {"a": 4.275, "b": 6.084, "c": 12.891}, "sites": [["Ti", "4g", 0, 0.2499, 0], ["Ti", "8l", 0, 0.2499, 0.3335], ["Mn", "2b", 0, 0.5, 0.5], ["Mn", "4i", 0, 0, 0.1663], ["Mn", "4j", 0.5, 0, 0.3293], ["Ru", "2c", 0.5, 0.5, 0]], "relaxed_in": "r²SCAN", "starting_structure": "a calculated one from the Alexandria database"}, "ground_state": {"method": "r²SCAN", "program": "dft", "energy_above_hull_meV_per_atom": 3, "magnetic_order": "ferrimagnetic"}, "notes_on_the_results": {"notes": ["At Ru the asymmetry is so near 1 that the quadrupole coupling and Vzz have no sign.", "At Ru the calculation gives a contact hyperfine field of −22.9 T, counted as positive along the crystal's net spin moment.", "By Löwdin's projections, Ru's d orbitals hold 7.49 electrons, and dxy + dx²−y² − (dxz + dyz)/2 − dz² is +0.01, with z along the axis of Vzz. These counts move charge from anions to cations, so they compare only between sites with like neighbours, and to about 0.03 electron. A positive imbalance makes Vzz more positive, but uneven p orbitals, which aren't counted, often outweigh it."]}, "run_times": {"this_property": ["r²SCAN single point with electric field gradients, 2 runs (12 atoms, spin-polarised): 46 s (540 k-points) and 97 s (1,125 k-points) on 16 vCPUs (AMD EPYC).", "r²SCAN single point (12 atoms, 540 k-points, spin-polarised): 52 s on 16 vCPUs (AMD EPYC).", "Together these used 52 vCPU-minutes."]}}